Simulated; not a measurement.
{"formula": "SmTe", "space_group": "Fm-3m", "property": "sound speeds, the Debye temperature, and rough estimates of the thermal conductivity", "method": {"name": "Christoffel's equation for sound, starting from the crystal as relaxed in PBE", "program": "dft", "run_in": "PBE", "by_quantity": ["Debye temperature, longitudinal speed of sound, transverse speed of sound: PBE, from the elastic constants"], "in_general": "The elastic constants, from strained cells in the ground state's own method, give the speeds and the Debye temperature. Cahill's model gives the conductivity of a glass, and Slack's formula a rough one for the crystal, with no scattering calculated and the anharmonicity guessed from Poisson's ratio. In our test on 51 measured crystals, with r²SCAN's elastic constants, Slack's was typically off by a factor of 2.6, either way. The ground state's own program gives the stresses. Our own scripts fit the elastic constants to them, and apply the published formulas.", "caveats": ["The ground state's runs didn't search the filling of the open d or f shell, so a state of lower energy, perhaps with a gap, may have been missed.", "Its ground states have the 4f electrons of Sm in the valence, without multiplets, so a moment is a spin moment alone. The real Sm²⁺ ion has no moment in its ground state, since its orbital moment cancels its spin. So the magnetic order here isn't real, though in our tests with r²SCAN+U it moved the gap by 0.5 eV."]}, "values": {"longitudinal_sound_speed_of_a_polycrystal_in_km/s": 3.17, "shear_sound_speed_of_a_polycrystal_in_km/s": 1.89, "Debye_mean_of_the_sound_speeds_in_km/s": 2.02, "highest_sound_speed_in_any_direction_in_km/s": 3.81, "lowest_sound_speed_in_any_direction_in_km/s": 1.49, "acoustic_impedance_of_a_polycrystal_in_MRayl": 21.3, "Debye_temperature_from_the_elastic_constants_in_K": 185, "least_lattice_thermal_conductivity_at_300_K_by_Cahill's_model_in_W/(m_K)": 0.36, "lattice_thermal_conductivity_at_300_K_by_Slack's_formula_in_W/(m_K)": null}, "structure": {"cell": {"a": 6.498}, "sites": [["Sm", "4a", 0, 0, 0], ["Te", "4b", 0.5, 0.5, 0.5]], "relaxed_in": "PBE", "starting_structure": "a measured one from the Crystallography Open Database"}, "notes_on_the_results": {"notes": ["Sound, from the elastic constants by the DFT code's PBE: in a polycrystal 3.17 km/s lengthwise and 1.89 in shear, from a bulk modulus of 35.5 GPa, a shear modulus of 24.0 GPa and a density of 6.73 g/cm³. Its acoustic impedance is 21.3 MRayl.", "The three waves' speeds in km/s are 3.81, 1.49 and 1.49 along a. Over all directions they range from 1.49 to 3.81.", "Debye temperature: 185 K, from a mean speed of 2.02 km/s, which is over the single crystal's directions and weights the slowest waves most.", "Cahill's model gives 0.36 W/(m K) at 300 K for the conductivity that its lattice would have as a glass, which is roughly the least that it could have.", "In PBE it is a metal, whose electrons carry and scatter heat, so Slack's estimate is left out."]}, "run_times": {"this_calculation": ["PBE relaxation in a fixed cell for the elastic constants, 2 runs (2 atoms, 18×18×18 k-mesh, spin-polarised, 1 step): 39 to 53 s each on 16 vCPUs.", "PBE relaxation in a fixed cell for the elastic constants (2 atoms, 18×18×18 k-mesh, spin-polarised, 1 step): 17 s on 4 vCPUs (AMD EPYC).", "Together these used 26 vCPU-minutes."]}}